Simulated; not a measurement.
{"formula": "KH4F5", "space_group": "I4_1/a", "property": "point defect", "of": {"defect": "interstitial K"}, "method": {"name": "HSE06 supercell at one k-point, with the atoms held where r²SCAN left them after a search in PBEsol, and corrected for its size", "program": "VASP 6.6.1, with our DFT code for the band gap and the permittivities, and pydefect 0.10.1 for the correction"}, "notes": ["Charges from +1 to −1 were calculated, in a supercell of 100 atoms whose images lie 11.7 Å apart. There, at one mean-value k-point, away from Γ, VASP relaxed seven defect structures with PBEsol, and then, with r²SCAN, the best at each charge that the defect held. A relaxation stops, often at its first step in the second functional, once it is predicted to gain under 4 meV more in the first or 8 meV in the second, and that gain is counted. One that runs out of steps may have up to 50 meV left. The size correction (after Kumagai and Oba) uses a static permittivity of 3.5 to 3.9 by axis.", "Only its likeliest places were calculated, so a lower one may have been missed. Only the nearest neighbours are listed, so longer bonds may be left out.", "The remaining notes are on the crystal's structure and ground state.", "The gap of a halide in r²SCAN is typically 25 to 35% too narrow, by our tests."], "caution": "Some of these results are doubtful; see the notes after them.", "structure": {"origin_choice": 2, "cell": {"a": 6.215, "c": 12.791}, "sites": [["K", "4a", 0, 0.25, 0.125], ["H", "16f", 0.1218, 0.0961, 0.6885], ["F", "4b", 0, 0.25, 0.625], ["F", "16f", 0.2045, 0.4927, 0.2714]], "relaxed_in": "r²SCAN", "starting_structure": "a measured one from the Crystallography Open Database"}, "values": {"host_band_gap_eV": 9.95, "stable_charges": [1, 0], "further_charges_may_be_stable": true, "transition_levels": [{"charges": "+1/0", "above_valence_band_eV": null, "below_conduction_band_eV": null}]}, "ground_state": {"method": "r²SCAN", "program": "our DFT code", "energy_above_hull_meV_per_atom": 0, "magnetic_order": "none"}, "notes_on_the_results": {"notes": ["VASP then ran HSE06 on two of the defect's structures and on the perfect cell, with the atoms held. Those are the states that were stable in r²SCAN or might become so, and the hybrid hasn't tested any other charge. The valence-band top is the perfect cell's highest level, moved by r²SCAN's step from its k-point to the true top, and the gap of 9.9 eV is HSE06's by our DFT code.", "As the Fermi level rises through the gap, the defect's charge goes from +1 to 0. (+1/0) isn't settled: at a charge of 0, no state was found that holds its electron, but with a calculated band mass of 0.64 free-electron masses that would be bound too tightly for a hydrogen-like model. It isn't known whether the defect can turn negative.", "Counting from the valence-band top, the study from r²SCAN's energies, in the same gap, has (+1/0) not settled.", "At a charge of +1, it has 9 F at 2.59 to 3.02 Å and 5 H at 2.68 to 2.93 Å, and one H atom has moved 1.1 Å away from it.", "In HSE06 some of the charge is in a band at a charge of 0, so that state is left out.", "These further numbers aren't settled. A state at a charge of 0 isn't counted, since some of the charge is in a band. If it is counted, then by HSE06's own states, at +1 and 0, (+1/0) lies 0.35 eV below the conduction-band bottom. The energy of so spread an electron depends on the cell. At its one k-point, the perfect crystal's lowest empty level lies 0.31 eV above the conduction-band bottom, and the electron gains up to 0.11 eV by exchange with itself.", "HSE06 often makes so wide a gap too narrow, by a few tenths of an eV or, in the widest, by over 2 eV, so levels may lie further from one edge or both than is given, and one just inside the true gap may be missed.", "The remaining notes are on the crystal's structure and ground state.", "Its volume ends 8% smaller than in the measured structure from which it began, which is beyond the usual error."], "on_the_method": {"known_error": "This sort of defect wasn't checked systematically, but donors' levels deeper than 0.1 eV were 0.3 eV from measured ones on average, and anion vacancies' 0.5 eV."}}, "run_times": {"this_property": ["Our DFT code, r²SCAN single point, 2 runs (20 atoms): 7 s (36 k-points) and 15 s (144 k-points) on 4 vCPUs (AMD EPYC).", "Our DFT code, HSE06 single point with band energies (20 atoms, 3×3×3 k-mesh, bands at 1 k-point): 23 s on 16 vCPUs (AMD EPYC).", "Our DFT code, r²SCAN single point with band energies (20 atoms, 75 k-points, bands at 4 k-points): 7 s on 4 vCPUs (AMD EPYC).", "Our DFT code, r²SCAN DFPT Γ-point phonons, permittivity and Born charges with their ground state (20 atoms, 36 k-points, further k-points of its own for the field's response): 20 s on 16 vCPUs (AMD EPYC).", "pydefect, finite-size charge corrections, 8 runs: 2 to 3 s each on 4 vCPUs (AMD EPYC), summing to 19 s.", "Its runs, timed or not, include those on the perfect crystal, and the semilocal search for the defect's structures."]}}